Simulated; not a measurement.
{"formula": "CsCrPuS3", "space_group": "Cmcm", "property": "band gap", "method": {"name": "HSE06, without phonons or spin–orbit coupling", "program": "dft", "known_error": "We have no test on such magnets, and in our tests on four magnetic dioxides of actinides HSE06 missed the measured gap by 0.3 eV on average."}, "notes": ["The least direct gap is taken within one spin.", "HSE06 can open a false gap in a magnetic chalcogenide, pnictide or intermetallic compound of V, Cr, Fe, Co or Ni that is really a metal, or make a real gap far too wide: in one of our tests three times the measured one.", "HSE06 with spin–orbit coupling isn't set up here for magnets.", "Spin–orbit coupling, which is left out, splits a partly filled f shell, and may change this gap markedly.", "Coordinates of k are in the reciprocal axes of the conventional cell.", "The remaining notes are on the crystal's structure and ground state.", "A partly filled 5f shell has several states in r²SCAN, and a calculation can end in one that is up to 0.1 eV per atom above the lowest, with another gap and another ranking of the magnetic orders.", "r²SCAN puts the filled 5f levels of plutonium too high and the empty ones too low, which can close a gap, and then makes its magnetic order unreliable.", "Without a U, r²SCAN+rVV10 can turn an insulating sulfide or selenide with moments into a metal, as r²SCAN did GaV₄S₈ in our tests, though most such metals had no gap in HSE06 either.", "r²SCAN+rVV10 can give a metal moments that are too large, or that the real one lacks, and can choose the wrong order.", "r²SCAN puts the magnetic metals Cr, Fe and Co too low in energy beside many of their compounds, so this crystal's energy above the hull may be too high."], "caution": "The crystal's structure or ground state is in some doubt; see the notes after the results.", "structure": {"cell": {"a": 4.146, "b": 14.911, "c": 10.714}, "sites": [["Cs", "4c", 0, 0.2629, 0.25], ["Cr", "4c", 0, 0.5392, 0.25], ["Pu", "4a", 0, 0, 0], ["S", "4c", 0, 0.9561, 0.25], ["S", "8f", 0, 0.3838, 0.5571]], "relaxed_in": "r²SCAN+rVV10", "starting_structure": "a calculated one from the Alexandria database"}, "values": {"band_gap_eV": 0.54, "gap_type": "indirect", "valence_top_at": "Γ", "conduction_bottom_at": "zone-boundary point k = (0.5, 0.5, 0)", "least_direct_gap_eV": 0.85, "least_direct_gap_at": "Γ", "band_gap_with_spin_orbit_eV": null}, "ground_state": {"method": "r²SCAN+rVV10", "program": "dft", "energy_above_hull_meV_per_atom": 41, "band_gap_eV": 0.0, "band_gap_with_spin_orbit_eV": 0.0, "magnetic_order": "ferromagnetic", "kind_of_order_is_decided_in_this_method": false}, "notes_on_the_results": {"notes": ["Both edges belong to the majority spin.", "The structure was relaxed as a metal's, since r²SCAN+rVV10 leaves it no gap.", "The remaining notes are on the crystal's structure and ground state.", "The ground state's moments on plutonium are the spins alone, without the orbital moments that spin–orbit coupling brings. The real moments on plutonium, and their order, may be quite different, or they may vanish.", "The magnetic order is undecided, since the lowest states are too close to rank with confidence."]}, "run_times": {"this_property": ["HSE06 single point with band energies, 2 runs (12 atoms, 81 k-points, spin-polarised): 14 min (bands at 5 k-points) and 18 min (bands at 8 k-points) on 16 vCPUs (Intel Xeon).", "HSE06 single point with band energies (12 atoms, 81 k-points, bands at 8 k-points, spin-polarised): 4.9 min on 32 vCPUs (AMD EPYC).", "PBEsol+U single point, 2 runs (12 atoms, 10 k-points, spin-polarised): 22 to 35 s each on 4 vCPUs (Intel Xeon).", "PBEsol+U search for the lowest filling of the orbitals (12 atoms, 10 k-points, spin-polarised, light settings): 2.2 min on 4 vCPUs (AMD EPYC).", "Together these used 11 vCPU-hours."]}}